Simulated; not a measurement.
{"formula": "CdCr2O4", "space_group": "Fd-3m", "property": "relaxed structure and ground state", "method": {"name": "vdW-DF-cx", "program": "VASP 6.6.1", "in_general": "The crystal is relaxed with density functional theory in VASP, a plane-wave PAW code, using vdW-DF-cx, a nonlocal van der Waals functional, with spin. DFT starts from a learned potential's guess (PET-MAD or PET-OMat) where that lies near the starting structure, and from the starting structure too where the guess goes far. A few collinear magnetic orders are tried wherever a moment survives, and the relaxation keeps the starting symmetry unless such an order lowers it. All this is at 0 K, for perfectly ordered crystals, without zero-point energy, spin–orbit coupling or a Hubbard U. VASP gives the energies, forces and stresses, and our own optimiser moves the atoms and the cell, with the stress corrected for the finite cutoff.", "caveats": ["This functional's exchange is a GGA's, which makes a magnetic insulator's gap far too narrow, or closes it. In our test rev-vdW-DF2 gave NiCl₂ 1.0 eV, where HSE06 gave 4.2."]}, "notes": ["This functional's exchange is a GGA's, which makes a magnetic insulator's gap far too narrow, or closes it. In our test rev-vdW-DF2 gave NiCl₂ 1.0 eV, where HSE06 gave 4.2."], "structure": {"origin_choice": 2, "cell": {"a": 8.582}, "sites": [["Cd", "8a", 0.125, 0.125, 0.125], ["Cr", "16d", 0.5, 0.5, 0.5], ["O", "32e", 0.2686, 0.2686, 0.2686]], "relaxed_in": "vdW-DF-cx", "starting_structure": "a measured one from the Crystallography Open Database", "before_relaxation": {"space_group": "Fd-3m", "origin_choice": 2, "cell": {"a": 8.596}, "sites": [["Cd", "8a", 0.125, 0.125, 0.125], ["Cr", "16d", 0.5, 0.5, 0.5], ["O", "32e", 0.2646, 0.2646, 0.2646]]}}, "values": {"volume_Å3_per_atom": 11.29, "density_g_per_cm3": 5.89, "formation_energy_eV_per_atom": -1.809, "band_gap_eV": 1.27, "least_direct_gap_eV": 1.43, "magnetic_order": "antiferromagnetic", "net_spin_moment_μB_per_formula_unit": 0.0, "largest_atomic_spin_moment_μB": 2.36}, "measured": ["Measured at an unlisted temperature: a = 8.596 Å (Raccah et al., Journal of Applied Physics, 1966; COD 9012052). The relaxed volume is 0.5% smaller. In the measured cell, the relaxed fractional coordinates put every atom within 0.06 Å of its measured place."], "notes_on_the_results": {"notes": ["Relaxed CdCr₂O₄: space group Fd-3m, 14 atoms in the primitive cell, 11.29 Å³ per atom, 5.89 g/cm³", "Neighbours: Cd has 4 O at 2.13 Å [CdO₄ tetrahedron]. Cr has 6 O at 2.00 Å [CrO₆ octahedron, angles 81 to 99°]. O has 3 Cr at 2.00 Å and 1 Cd at 2.13 Å. The shortest Cr–Cr distance is 3.03 Å, Cd–Cr 3.56 Å and Cd–Cd 3.72 Å.", "Formation energy: −1.809 eV per atom, from hcp Cd (space group P6_3/mmc), antiferromagnetic bcc Cr (space group Im-3m) and O₂ molecules.", "Magnetism: antiferromagnetic, with no net moment. Spins are opposed in 2/3 of the Cr–Cr pairs at 3.03 Å. The spins form (210) layers 1.0 Å apart, two up and two down. The moments within atomic spheres, whose radii are about 0.4 of each atom's shortest bond and so grow with it, are Cr ±2.36 μB.", "This is the lowest state found from six collinear starts. On the structure relaxed from parallel spins, rougher runs with fewer k-points give the states these energies in meV per Cr, by the share of Cr–Cr pairs that are opposed: this order (2/3 at 3.04 Å and 1/3 at 5.27 Å), −12.0; 1/3 at 3.04 Å and 2/3 at 5.27 Å, −7.5; 2/3 at 3.04 Å and 2/3 at 5.27 Å, −6.2; half at 3.04 Å and half at 5.27 Å, −5.0; parallel, 0. With each relaxed and with the full k-points, this state lies 15.1 meV per Cr below parallel spins. The list leaves out the state without moments, which lies at +1451.", "This order strains the crystal by up to 0.6% and shifts atoms by up to 0.02 Å, which is averaged out in the structure above.", "Band gap (vdW-DF-cx): 1.27 eV, indirect. The least direct gap is 1.43 eV. That is in the zone of the magnetic cell, which is twice as large as the crystal's primitive cell and folds its bands."]}, "run_times": {"this_calculation": ["VASP, vdW-DF-cx single point, 8 runs (14 atoms): from 20 s (3×3×3 k-mesh, light settings) to 2.9 min (128 k-points, spin-polarised) on 16 vCPUs, summing to 8.8 min.", "VASP, vdW-DF-cx single point, 3 runs (28 atoms, spin-polarised): from 1.9 min (16 k-points, light settings) to 4.2 min (64 k-points) on 32 vCPUs, summing to 8.6 min.", "The learned potential PET-OMat, finite-difference Hessian to precondition DFT's relaxation, 2 runs: 9 s (14 atoms) and 9 s (28 atoms) on 4 vCPUs (Intel Xeon).", "VASP, vdW-DF-cx relaxation (14 atoms, 3×3×3 k-mesh, spin-polarised, 4 steps): 3.2 min on 16 vCPUs (AMD EPYC).", "VASP, vdW-DF-cx relaxation (28 atoms, 3×3×3 k-mesh, spin-polarised, 4 steps): 7.2 min on 32 vCPUs (Intel Xeon).", "VASP, vdW-DF-cx single point with band energies (28 atoms, 64 k-points, bands at 99 k-points, spin-polarised): 23 min on 32 vCPUs (Intel Xeon).", "Together these used 24 vCPU-hours."]}}